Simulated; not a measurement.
{"step": "Co(CO)2* → Co(CO)* + CO*", "covered_by": "CO*, 6 in the cell, or 6.6 a nm²", "face": "CoAl(110)", "about": "Part of a network of reactions for the thermal atomic layer deposition of CoAl on itself. The slab was cut from the crystal at rev-vdW-DF2's lattice (a = 2.839 Å), and is 6.2 Å thick, with its lowest 50% of atoms held and Al and Co outermost. It's the face that NiAl and RhAl have lowest in rev-vdW-DF2, and its surface energy is 5% above that of CoAl's own lowest, (210), at the middle of the film's range of chemical potentials. In rev-vdW-DF2's tests of this slab with Cl, CO and an adatom, a finer k-mesh than the energies' moved an energy of adsorption by up to 0.02 eV (0.8%), a wider cell (where the site was the same) by 0.006 eV (0.3%), and more held layers by 0.04 eV (1.9%), where the percentages are of those energies' mean size. The clean slab has no moment in rev-vdW-DF2, but r²SCAN+rVV10 has a magnetic state that is 41 meV an atom lower, which isn't used.", "method": "Plane-wave PAW DFT in our DFT code. rev-vdW-DF2 made the structures and vibrations, from starts that learned potentials proposed, and r²SCAN+rVV10, optB88-vdW and RPBE are single points on those structures. optB88-vdW is close kin to rev-vdW-DF2, so their agreement shows little. RPBE has no dispersion, so it binds large fragments too weakly, to the slab and to each other. A star marks what is adsorbed. Energies are electronic, with no zero-point energy unless they say so. PET-MAD ran with D3 dispersion. The slab is Al32Co32, with its lowest 32 atoms held, in a cell of 0.91 nm² by 22.5 Å, with a dipole correction. Its k-mesh is 2×2 shifted for structures and 3×3 shifted for energies, which are extrapolated from a Gaussian smearing of 0.2 eV. Each energy had a search for lower electronic states. rev-vdW-DF2's also tested for a magnet, and the other methods have spin only where it found one. In a bond or a structure the slab's atoms are marked (s) and the layer's (l), and z is from the slab's highest atom under the layer alone. Atoms count as bonded within 1.22 times the sum of their covalent radii plus 0.1 Å, and hollows of different stacking aren't told apart. Wavenumbers are with the slab held still, so by the reduced mass the stretch of a bond to one of its atoms is too low, by up to about half where that atom is much the lighter. The layer is held still too, so the stretch of a heavy atom's bond to one of its light atoms can be several times too low. The layer's copies are spectators, and whatever the equation names is added to them. Every structure has that same count, which stay whole on the slab but are arranged anew, and its energy is taken against the layer alone, as its own search arranged it, which needn't be the lowest way. What is added can squeeze the spectators into the rest of a small cell, which can cost more than on a wide face at this coverage. Only a metal atom that is added, bare or in a complex, may bond to spectators, and not if one of its ligands is their like. Any other bond to one counts as another species, and so as another step. Whether such a layer would form, or last at a process's temperature, isn't tested here. Each reactant and product is at its lowest found, in a cell of its own with the whole layer.", "the_layer_alone_in_rev-vdW-DF2": {"copies_by_their_bonds": {"C to 1 Co": 6}}, "search": "The learned potential PET-MAD began 18 scans and 40 guesses with the bonds half made, tried tops in 64 further arrangements of the spectators, and refined the lowest. DFT tried 1 of its lowest paths, and a lower one may exist. Moves between sites, of the spectators too, are taken to be faster than the step.", "known_errors": ["Against 15 barriers of small molecules on Ru, Rh, Ir and NiAl, derived from measurements (three are those of functionals that match molecular beams, one of them RPBE), the mean absolute error was 0.41 eV (46% of the mean size) in rev-vdW-DF2, 0.50 (55%) in r²SCAN+rVV10, 0.35 (39%) in optB88-vdW and 0.16 (18%) in RPBE. On average rev-vdW-DF2 put the 7 from the gas 0.56 eV (77%) too low, the 5 splittings on the surface 0.29 eV (31%) too low and the 3 recombinations 0.28 eV (22%) too high. In rev-vdW-DF2, 29 differences between them of over 0.2 eV (0.87 on average) were 58% off, and 86% had the right sign. So rev-vdW-DF2 missed our pass mark (0.2 eV and 25%, with differences under 50% off and 85% right in sign). RPBE met it. Trends between faces are barely tested. No measured case had a halogen, a precursor or a large ligand, or was on Mo or a silicide.", "In all 26 whole reactions that were checked against tabulated enthalpies (of metal halides, carbonyls and RuO₄), all four methods put the way from the gaseous precursor to the film too far uphill, by a mean 1.6 to 1.9 eV a molecule (47% to 57% of the mean size). Their spread doesn't show this error, and how it's shared among the steps is unknown.", "That check is of clean faces. Among spectators only two values were checked, water's binding among O on Ru and CO's barrier to burning among O on Rh (with 0.44 of a layer, against the measured 0.5), and the mean absolute error was 0.18 eV (20% of the mean size) in rev-vdW-DF2, 0.33 (37%) in r²SCAN+rVV10, 0.18 (21%) in optB88-vdW and 0.27 (30%) in RPBE. These are too few for a pass.", "A lower arrangement may exist. A fragment that is no step's reactant has seldom had such a start.", "Of 161 random states and tops on covered faces, a search twice as long from another seed found one lower by over 0.1 eV for 29 (18%), by 1.12 eV at most, and only a higher one for 25. It found one for 1 of the 2 that had none.", "In 14 random cases with no spin in the narrower cells, VASP's r²SCAN+rVV10 gave the saddles' heights over their two ends within 0.008 eV of this program's on average (1.0% of their mean size), and 0.04 eV at worst."], "outcome": "The top is a saddle that was converged on DFT's forces, with a negative curvature along its mode. DFT relaxations from its two sides gave the structures before and after it. Those could stop at 0.05 eV/Å, so either may be a shelf and no true minimum.", "top_above_the_reactants_eV": {"covered": {"rev-vdW-DF2": 0.87, "optB88-vdW": 0.8, "RPBE": 0.67}, "clean": {"rev-vdW-DF2": 0.57, "r²SCAN+rVV10": 0.49, "optB88-vdW": 0.56, "RPBE": 0.57}}, "top_above_the_products_eV": {"covered": {"rev-vdW-DF2": 0.66, "r²SCAN+rVV10": 0.82, "optB88-vdW": 0.65, "RPBE": 0.74, "range": "0.17 eV, 24% of their mean size (0.17 eV without RPBE)"}, "clean": {"rev-vdW-DF2": 0.42, "optB88-vdW": 0.47, "RPBE": 0.65}}, "reaction_energy_eV": {"covered": {"rev-vdW-DF2": 0.21, "optB88-vdW": 0.15, "RPBE": -0.07, "signs": "differ, but only by RPBE's"}, "clean": {"rev-vdW-DF2": 0.15, "optB88-vdW": 0.09, "RPBE": -0.08}}, "rise_of_the_top_from_the_clean_face_eV": {"rev-vdW-DF2": 1.42, "optB88-vdW": 1.25, "RPBE": 1.56, "signs": "agree"}, "rates": {"about": "By transition-state theory, at kT/h over the highest in free energy of the top and the two sides, with no tunnelling, diffusion or count of equivalent paths. Where two fragments meet, a constant is per site, and is to be multiplied by both coverages. The adsorbate's atoms vibrate harmonically on a rigid slab, with imaginary modes and those under 50 cm⁻¹ raised to that, which understates the entropy of what is loosely bound. They leave out the layer's own vibrations and the entropy of its arrangements.", "°C": [200, 300, 400], "forward": {"rev-vdW-DF2_zero_point_change_to_the_top_eV": -0.03, "rev-vdW-DF2_prefactor_over_the_top_at_300_°C_per_s": "1.5e+13", "log10_rate_constant_per_s": {"rev-vdW-DF2": [4.1, 5.8, 6.9], "r²SCAN+rVV10": [2.1, 4.1, 5.5], "optB88-vdW": [4.9, 6.4, 7.4], "RPBE": [6.2, 7.5, 8.4], "range": [4.1, 3.4, 2.9], "range_without_RPBE": [2.8, 2.3, 1.9]}}, "backward": {"rev-vdW-DF2_zero_point_change_to_the_top_eV": -0.01, "rev-vdW-DF2_prefactor_over_the_top_at_300_°C_per_s": "1.3e+12", "log10_rate_constant_per_s": {"rev-vdW-DF2": [5.2, 6.4, 7.3], "r²SCAN+rVV10": [3.5, 5.0, 6.1], "optB88-vdW": [5.3, 6.5, 7.3], "RPBE": [4.3, 5.7, 6.7], "range": [1.8, 1.5, 1.2], "range_without_RPBE": [1.8, 1.5, 1.2]}}}, "in_rev-vdW-DF2": {"apart": {"Co(CO)2*": "Co to 2 Al and 2 Co; C to 2 Al and 1 Co; O to 1 Al", "Co(CO)*": "Co to 2 Al and 2 Co", "CO*": "C to 1 Co"}, "along_the_path": {"before": {"eV_against_the_top_on_the_structures_mesh": -0.65, "parting_Co1–C4_Å": 1.83, "bonded": "Co to 2 Al and 1 Co; C to 1 Co"}, "top": {"eV_against_the_top_on_the_structures_mesh": 0.0, "parting_Co1–C4_Å": 2.53, "bonded": "Co to 2 Al and 2 Co; C to 1 Co"}, "after": {"eV_against_the_top_on_the_structures_mesh": -0.07, "parting_Co1–C4_Å": 3.26, "bonded": "Co to 2 Al and 1 Co; C to 1 Co"}}, "at_the_top": {"bonds_to_the_slab_Å": {"Co1–Al(s)": [2.3, 2.37], "Co1–Co(s)": [2.43, 2.77], "C4–Co(s)": [1.77]}, "own_bonds_Å": {"Co1–C2": 1.79, "C2–O3": 1.15, "C4–O5": 1.16}, "bader_charge_e": -0.81, "bader_charges_e": {"Co1": -0.32, "C2": 0.91, "O3": -1.07, "C4": 0.76, "O5": -1.09}, "work_function_eV": {"the_layer_alone": 5.87, "with_it": 5.96}, "moment_of_the_cell_μB": 1.12, "wavenumbers_cm-1": "94i 45 73 100 143 151 173 311 336 352 421 468 470 1912 2011", "to_the_nearest_spectators_Å": ["C4–C(l) 2.85", "C4–C(l) 2.87", "Co1–C(l) 3.14"], "structure_Å": "Co1 0.00 0.00 1.68; C2 -0.47 -0.67 3.28; O3 -0.80 -1.13 4.28; C4 -2.07 1.46 1.79; O5 -2.38 1.73 2.88; Al(s) -1.11 -1.13 0.01; Al(s) 0.63 1.36 -0.14; Co(s) -1.84 1.27 0.05; Co(s) 1.36 -1.01 -0.07; C(l) -0.14 3.56 1.69; C(l) -3.66 -0.93 1.70; C(l) 2.95 1.08 1.73"}}, "doubts": ["Some of these results are doubtful; see the notes after them."], "notes_on_the_results": {"doubts": ["Co(CO)2* has a moment, but r²SCAN+rVV10 would make the whole slab a magnet. So that method ran without spin, and its energy includes rev-vdW-DF2's change with spin, of -0.01 eV.", "Co(CO)2* had the program's warning on its electronic state: unconfirmed state.", "Co(CO)2* on the clean face has a ligand that touches its Co only by another atom than the usual C, which is 2.47 Å away.", "Co(CO)2* on the clean face has a moment, but r²SCAN+rVV10 would make the whole slab a magnet. So that method ran without spin, and its energy includes rev-vdW-DF2's change with spin, of -0.15 eV.", "Co(CO)* has a moment, but r²SCAN+rVV10 would make the whole slab a magnet. So that method ran without spin, and its energy includes rev-vdW-DF2's change with spin, of -0.21 eV.", "Co(CO)* on the clean face has a moment, but r²SCAN+rVV10 would make the whole slab a magnet. So that method ran without spin, and its energy includes rev-vdW-DF2's change with spin, of -0.35 eV.", "The top has a moment, but r²SCAN+rVV10 would make the whole slab a magnet. So that method ran without spin, and its energy includes rev-vdW-DF2's change with spin, of -0.13 eV.", "The clean face's top has a moment, but r²SCAN+rVV10 would make the whole slab a magnet. So that method ran without spin, and its energy includes rev-vdW-DF2's change with spin, of -0.11 eV.", "The clean face's top has a moment in RPBE that differs from rev-vdW-DF2's by over 2 μB, so that energy may include the slab's own magnetism."]}, "run_times": ["a search for a fragment's layers with the learned potential PET-MAD (92 atoms): 2,304 s on 16 vCPUs (AMD EPYC).", "anneals by molecular dynamics, and relaxations with a learned potential, and not DFT (76 atoms): 90 s on one shared H100.", "relaxations with a learned potential, and not DFT (76 atoms): 2 s on one shared H100.", "rev-vdW-DF2 relaxation of a slab in our DFT code, 4 runs (76 atoms): 61 to 153 s each on 16 vCPUs (AMD EPYC).", "rev-vdW-DF2 single point on a slab in our DFT code, with a search for lower electronic states, 4 runs (76 to 81 atoms): 30 to 639 s each on 16 vCPUs (AMD EPYC).", "a search for a fragment's poses with the learned potential PET-MAD (69 atoms): 762 s on 16 vCPUs (AMD EPYC).", "a search for a step's saddles with the learned potential PET-MAD, 2 runs (69 to 81 atoms): 934 to 1,228 s each on 16 vCPUs (AMD EPYC).", "a search for a fragment's poses among spectators with the learned potential PET-MAD (81 atoms): 514 s on 16 vCPUs (AMD EPYC).", "rev-vdW-DF2 search for a saddle and its ends in our DFT code, with the learned potential PET-MAD choosing the steps (81 atoms): 1,258 s on 16 vCPUs (Intel Xeon).", "r²SCAN+rVV10 single point on a slab in our DFT code, with a search for lower electronic states, 2 runs (76 to 81 atoms): 97 to 196 s each on 16 vCPUs (AMD EPYC, Intel Xeon).", "optB88-vdW single point on a slab in our DFT code, with a search for lower electronic states, 2 runs (76 to 81 atoms): 46 to 774 s each on 16 vCPUs (AMD EPYC).", "RPBE single point on a slab in our DFT code, with a search for lower electronic states, 2 runs (76 to 81 atoms): 17 to 472 s each on 16 vCPUs (AMD EPYC, Intel Xeon).", "rev-vdW-DF2 force constants of an adsorbate by finite differences in our DFT code (81 atoms): 663 s on 16 vCPUs (AMD EPYC)."]}